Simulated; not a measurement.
{"formula": "C16H48Si8", "space_group": "P-1", "property": "orbital make-up of the electronic states", "method": {"name": "r²SCAN+rVV10, with Löwdin's projections of the states", "program": "our DFT code", "known_error": "In our tests on 61 crystals, our DFT code and VASP agreed within 0.05 eV on a centre and 1 point on a share nine times in ten, but another choice of orbitals often changes a share by 10 to 60% of itself, and typically moves a centre by 0.1 eV, or by 0.3 for an early metal's d and 0.7 for a metal's p."}, "notes": ["Our DFT code projects the states on free atoms' orbitals, made orthogonal by Löwdin's method, and our own script averages over energy, so counts and shares are approximate.", "A shell's centre is the mean energy of the middle 80% of its filled states, over all its element's atoms, and its marks are the means around their 10% and 90% points. Its count includes its share of the bonds, so a formally empty shell has one too.", "Energies are from the valence-band top, and states are counted down to −12 eV, or −17 for Si 3p and C 2p. A shell may have gaps between its marks, so its centre is a mean and needn't be a level. Weight in a distant band can pull a mark far out, and the centre too.", "The shares of the highest filled and the lowest empty state are means over any states that are degenerate with them. Those within 0.3 eV can differ, since a flatter band nearby can outweigh that state.", "The rest of the states lies in shells that aren't named, such as most elements' outer s, or in no orbital, as between the atoms.", "The remaining notes are on the crystal's structure and ground state.", "In a crystal of molecules, the gap in r²SCAN+rVV10 was typically 35 to 45% narrower than by G₀W₀ in our tests."], "caution": "The crystal's structure or ground state is in some doubt; see the notes after the results.", "structure": {"cell": {"a": 9.007, "b": 9.068, "c": 9.638, "alpha": 78.5, "beta": 80.63, "gamma": 66.67}, "sites": [["Si", "2i", 0.0372, 0.139, 0.0622], ["Si", "2i", 0.022, 0.8839, 0.1618], ["Si", "2i", 0.189, 0.1238, 0.6613], ["Si", "2i", 0.2693, 0.6837, 0.2321], ["C", "2i", 0.1262, 0.1536, 0.4778], ["C", "2i", 0.1121, 0.6804, 0.855], ["C", "2i", 0.2424, 0.3024, 0.6691], ["C", "2i", 0.2458, 0.1431, 0.0589], ["C", "2i", 0.2496, 0.4806, 0.2673], ["C", "2i", 0.3256, 0.7201, 0.3983], ["C", "2i", 0.3748, 0.9321, 0.6867], ["C", "2i", 0.4409, 0.68, 0.0912], ["H", "2i", 0.0259, 0.2706, 0.4579], ["H", "2i", 0.135, 0.4151, 0.6654], ["H", "2i", 0.0879, 0.0591, 0.4604], ["H", "2i", 0.0838, 0.6872, 0.7473], ["H", "2i", 0.1065, 0.5674, 0.917], ["H", "2i", 0.2445, 0.2644, 0.0153], ["H", "2i", 0.2988, 0.2878, 0.7655], ["H", "2i", 0.1607, 0.4745, 0.3579], ["H", "2i", 0.2268, 0.1567, 0.3981], ["H", "2i", 0.2852, 0.1126, 0.166], ["H", "2i", 0.2324, 0.7258, 0.4873], ["H", "2i", 0.328, 0.3166, 0.5778], ["H", "2i", 0.2366, 0.6738, 0.8487], ["H", "2i", 0.2106, 0.456, 0.1757], ["H", "2i", 0.3366, 0.0581, -0.0069], ["H", "2i", 0.3471, 0.8331, 0.3808], ["H", "2i", 0.3534, 0.8284, 0.6658], ["H", "2i", 0.4114, 0.9043, 0.7945], ["H", "2i", 0.4463, 0.417, 0.8749], ["H", "2i", 0.3656, 0.3825, 0.2918], ["H", "2i", 0.421, 0.6593, 0.9892], ["H", "2i", 0.4599, 0.7942, 0.074], ["H", "2i", 0.4383, 0.621, 0.4297], ["H", "2i", 0.4774, -0.0567, 0.6131]], "relaxed_in": "r²SCAN+rVV10", "starting_structure": "a calculated one from the Materials Project"}, "values": {"filled_shells": {"Si 3p": {"electrons_per_atom": 2.4, "centre_eV": null, "lower_mark_eV": null, "upper_mark_eV": -0.4}, "C 2p": {"electrons_per_atom": 3.6, "centre_eV": -4.38, "lower_mark_eV": -6.0, "upper_mark_eV": -2.2}, "H 1s": {"electrons_per_atom": 0.6, "centre_eV": -4.79, "lower_mark_eV": -5.8, "upper_mark_eV": -3.2}}, "shares_within_0.3_eV_of_the_valence_band_top_percent": {"Si 3p": 79, "C 2p": 10, "H 1s": 5, "the rest": 6}, "shares_within_0.3_eV_of_the_conduction_band_bottom_percent": {"Si 3p": 51, "C 2p": 9, "H 1s": 5, "the rest": 35}, "shares_of_the_highest_filled_state_percent": {"Si 3p": 79, "C 2p": 11, "H 1s": 5, "the rest": 5}, "shares_of_the_lowest_empty_state_percent": {"Si 3p": 50, "C 2p": 9, "H 1s": 6, "the rest": 35}}, "ground_state": {"method": "r²SCAN+rVV10", "program": "our DFT code", "energy_above_hull_meV_per_atom": 57, "magnetic_order": "none"}, "notes_on_the_results": {"notes": ["Part of Si 3p lies far down, among the s bands, which pull its lower mark down to −9.9 eV, and can pull its centre too, which comes out at −2.83 eV, so neither is given as a value.", "The remaining notes are on the crystal's structure and ground state.", "The crystal's relaxation moved far from the starting structure."]}, "run_times": {"this_property": ["Our DFT code, r²SCAN+rVV10 single point with density of states (72 atoms, 3×3×3 k-mesh, 294-point k-mesh for the density of states): 3.2 min on 16 vCPUs (Intel Xeon)."]}}